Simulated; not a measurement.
{"formula": "Y3HfCo8", "space_group": "R3m", "property": "magnetocrystalline anisotropy and orbital moments", "method": {"name": "r²SCAN with spin–orbit coupling, in the projected form, by second variation, summed by tetrahedra, without the spins' canting", "program": "dft", "known_error": "On 20 ferromagnetic metals in our tests, given their measured structures and orders, it had the measured easy direction for 16 and the anisotropy constant within a factor of two for 10, but another order can reverse its sign. r²SCAN has no unique form for spins that can tilt. On 60 random magnets with small cells, in the DFT code but with smearing, older PAW data and coarser k-meshes, the spin–orbit part in its multicollinear form, which we trust less, differed from the projected form's by a median of 21%, and had the other sign for 6."}, "notes": ["The anisotropy field is 2K/M, the magnetic hardness is √(K/μ₀M²), and the bound on the energy product is for a coercivity as large as that field.", "With so heavy an element, second variation can be a third off a self-consistent result.", "The anisotropy is for 0 K, and includes the dipolar energy. We haven't tested the orbital moments against measurements.", "An element's sites are numbered as they come in the structure.", "The remaining notes are on the crystal's structure and ground state.", "r²SCAN puts the magnetic metals Cr, Fe and Co too low in energy beside many of their compounds, so one that has been made can seem unstable, most of all where that element is among its competing phases.", "r²SCAN can give a metal moments that are too large, or that the real one lacks, and can choose the wrong order."], "values": {"anisotropy_constant_MJ_per_m3": 1.09, "anisotropy_energy_meV_per_magnetic_atom": 0.15, "easy_axis": "c", "direction_is_clear_of_the_k_point_error": true, "anisotropy_field_T": 5.2, "magnetic_hardness_parameter": 2.23, "bound_on_the_energy_product_kJ_per_m3": 55, "spin_magnetisation_T": 0.53, "orbital_moments_μB": {"spins along c": {"Y1": -0.023, "Y2": -0.014, "Y3": -0.01, "Hf": -0.035, "Co1": 0.1, "Co2": 0.087, "Co3": 0.084, "Co4": 0.077}, "spins along a": {"Y1": -0.012, "Y2": -0.01, "Y3": -0.016, "Hf": -0.037, "Co1": 0.073, "Co2": 0.073, "Co3": 0.083, "Co4": 0.081}}}, "structure": {"cell": {"a": 5.068, "c": 24.23}, "sites": [["Y", "3a", 0, 0, 0], ["Y", "3a", 0, 0, 0.1265], ["Y", "3a", 0, 0, 0.498], ["Hf", "3a", 0, 0, 0.624], ["Co", "3a", 0, 0, 0.3115], ["Co", "3a", 0, 0, 0.8115], ["Co", "9b", 0.164, 0.836, 0.8984], ["Co", "9b", 0.1703, 0.8297, 0.3918]], "relaxed_in": "r²SCAN", "starting_structure": "a calculated one from the Alexandria database"}, "ground_state": {"method": "r²SCAN", "program": "dft", "energy_above_hull_meV_per_atom": 76, "magnetic_order": "ferromagnetic"}, "notes_on_the_results": {"notes": ["Spin–orbit coupling is added to the collinear state by second variation. In r²SCAN the spin moments within atomic spheres are Y1 −0.26, Y2 −0.31, Y3 −0.29, Hf −0.39, Co1 1.74, Co2 1.43, Co3 1.42, Co4 1.42 μB. The magnetic atoms are taken to be those of Co1, Co2, Co3 and Co4.", "The easy axis is c. Spins at right angles to it, along a, cost 0.153 meV per magnetic atom more, so K = 1.09 MJ/m³, to within about 0.06 from the k-points and how they are summed.", "In meV per magnetic atom, the energy along a less that along c is made of +0.156 from spin–orbit coupling in second variation with smearing, −0.004 from removing the smearing and +0.001 from the dipolar fields between the atoms (without a sample's shape). Half the change in each element's spin–orbit energy is Y +0.006, Hf +0.099, Co +0.050. That splits what two elements cause together equally between them, and would add up to the first part if second order were exact.", "Orbital moments are means over a site's atoms, projected on orthogonalised (Löwdin) atomic orbitals, in second variation, and positive where parallel to the atom's spin.", "The dipolar part is summed over the spin density of the run without spin–orbit coupling. It leaves out each atom's field on itself, taking an atom to be all the points that lie nearest to it.", "In its projected form, r²SCAN sees the spin density only along the direction that is being tested, so a tilt of the spins away from that direction has no exchange field. Symmetry lets the spins cant when they lie along some of these directions. The projected form leaves out the energy of that canting, which can exceed the whole anisotropy, and reverse its sign.", "The finest k-mesh has 2,048 points. The directions' energies are summed on it by tetrahedra, which have no smearing but converge more slowly with the k-mesh. The density, the spin and orbital moments and the elements' shares have a Gaussian smearing of 0.1 eV. The PAW data and the cutoff, of 561 eV, are the defaults of the DFT code."]}, "run_times": {"this_property": ["r²SCAN single point (12 atoms, 256 k-points, spin-polarised): 56 s on 4 vCPUs (Intel Xeon).", "NumPy and SciPy, dipolar sum over the spin density: 5 s on 4 vCPUs (Intel Xeon).", "r²SCAN single point with force-theorem magnetic anisotropy, continued from the converged state (12 atoms, 256 k-points, 2,048-point k-mesh for the non-self-consistent bands, spin-polarised): 8.5 min on 4 vCPUs (Intel Xeon).", "Together these used 38 vCPU-minutes."]}}